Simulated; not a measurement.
{"formula": "Ca2Fe2Ge2C", "space_group": "C2/m", "property": "surface energy and work function", "of": {"face": "(1 0 0)", "terminations": ["Ca, with C at 0.54 Å beneath it as cut", "Ge, with Fe at 0.32 Å beneath it as cut"]}, "method": {"name": "r²SCAN on a slab", "program": "dft", "known_error": "In our r²SCAN tests on four faces of Fe and Ni, work functions were 0.25 to 1.0 eV too low, and Fe's mean surface energy matched measurement; other magnets' are untested."}, "notes": ["The slab was started in the crystal's magnetic order, and no other was tried at the face.", "The surface stress is rough: in our test on one face of a metal, it went from 0.8 to 1.9 N/m with the mesh and the thickness.", "The moments are sizes, for each element's outermost atoms, however deep those lie. Each is within a sphere whose radius is about 0.4 of its atom's shortest bond, so a change in that bond at the face changes the value by that alone.", "The cut breaks 20.9 Ca–Fe (3.09 to 3.38 Å), 17.4 Ca–Ge (3.06 to 3.17 Å), 3.5 Fe–C (1.79 Å) and 3.5 Ge–Ge (2.73 Å) bonds per nm², for the two new faces together.", "The slab's two sides differ, so its energy and stress are their means, and any pair of numbers is in the order of the terminations.", "The slab is bare and stoichiometric. A learned potential (PET-OMat) chose its cut and starting positions, from which r²SCAN relaxed it, with its middle held. A reconstruction may have been missed, and no other thickness was tried.", "The remaining notes are on the crystal's structure and ground state.", "r²SCAN puts the magnetic metals Cr, Fe and Co too low in energy beside many of their compounds, so one that has been made can seem unstable, most of all where that element is among its competing phases.", "r²SCAN can give a metal moments that are too large, or that the real one lacks, and can choose the wrong order."], "values": {"mean_surface_energy_J_per_m2": 1.48, "work_function_eV": [2.47, 4.49], "mean_tensile_surface_stress_averaged_over_directions_N_per_m": 0.6, "outer_atoms_move_out_from_slab_middle_A": [{"Ca": -0.07}, {"Ge": -0.16}], "moment_within_spheres_of_topmost_atoms_μB": [{"Fe": 1.6}, {"Fe": 2.88}], "their_moment_within_spheres_in_the_crystal_μB": [{"Fe": 1.97}, {"Fe": 1.97}]}, "structure": {"cell": {"a": 10.911, "b": 4.056, "c": 7.076, "beta": 129.92}, "sites": [["Ca", "4i", 0.4361, 0, 0.7075], ["Fe", "4i", 0.1942, 0, 0.0863], ["Ge", "4i", 0.1562, 0, 0.7098], ["C", "2a", 0, 0, 0]], "relaxed_in": "r²SCAN", "starting_structure": "a calculated one, made by putting other elements into a structure from the Materials Project or the Crystallography Open Database and relaxing it with the learned potential PET-OMat", "slab": {"atoms": 21, "thickness_A": 12.6, "surface_cell": {"a": 4.06, "b": 7.08, "gamma": 90.0}}}, "ground_state": {"method": "r²SCAN", "program": "dft", "energy_above_hull_meV_per_atom": 103, "magnetic_order": "antiferromagnetic"}, "notes_on_the_results": {"notes": ["Another cut of this face gives 1.47 J/m², as the mean of its two sides.", "Another cut of this face gives 1.48 J/m²."]}, "run_times": {"this_property": ["The learned potential PET-OMat, first guess at the structure, which DFT may not use (7 atoms): 10 s on 4 vCPUs (AMD EPYC).", "The learned potential PET-OMat, screening and relaxations of candidate slabs, 3 runs (at most 96 atoms): from 36 s (1 face) to 2.3 min (15 faces) on 16 vCPUs (AMD EPYC), summing to 3.6 min.", "r²SCAN relaxation in a fixed cell, 5 runs (spin-polarised, cell with vacuum): from 29 s (14 atoms, 81 k-points, 5 steps) to 12 min (42 atoms, 30 k-points, 6 steps) on 16 vCPUs, summing to 24 min.", "r²SCAN single point, 10 runs (spin-polarised): from 77 s (14 atoms, 896 k-points) to 13 min (42 atoms, 56 k-points, cell with vacuum) on 16 vCPUs, summing to 45 min.", "Together these used 19 vCPU-hours.", "These runs were for 5 cuts of its faces together."]}}